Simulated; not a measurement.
{"formula": "Hf6In5Sb", "space_group": "Cmmm", "property": "electric field gradients and quadrupole couplings", "method": {"name": "r²SCAN", "program": "dft", "known_error": "In our tests on 74 crystals, 83 quadrupole couplings of various elements lay typically 10% from the measured ones, and within 25% four times in five, though small ones can be far off."}, "notes": ["The gradients are for atoms at rest. Vzz is the tensor's principal value of largest size. A coupling is the size of eQVzz/h, for the isotope's tabulated quadrupole moment Q (Stone, IAEA, INDC(NDS)-0833, 2021). A site's number counts its element's sites in the structure's order.", "Spin–orbit coupling is left out, which can move the gradients at and beside Hf, In and Sb. In our tests it moved some heavy elements' by next to nothing, and Bi's in Bi₂Se₃ by over half."], "values": {"sites": {"Hf1": {"Vzz_1e21_V_per_m2": 16.6, "asymmetry": 0.43, "isotope": "177Hf", "quadrupole_coupling_size_MHz": 1354, "highest_NQR_line_MHz": 285}, "Hf2": {"Vzz_1e21_V_per_m2": 15.8, "asymmetry": 0.23, "isotope": "177Hf", "quadrupole_coupling_size_MHz": 1288, "highest_NQR_line_MHz": 274}, "In1": {"Vzz_1e21_V_per_m2": -14.1, "asymmetry": 0.11, "isotope": "115In", "quadrupole_coupling_size_MHz": 263, "highest_NQR_line_MHz": 43.7}, "In2": {"Vzz_1e21_V_per_m2": -14.4, "asymmetry": 0.11, "isotope": "115In", "quadrupole_coupling_size_MHz": 269, "highest_NQR_line_MHz": 44.7}, "In3": {"Vzz_1e21_V_per_m2": -17.2, "asymmetry": 0.06, "isotope": "115In", "quadrupole_coupling_size_MHz": 321, "highest_NQR_line_MHz": 53.4}, "Sb": {"Vzz_1e21_V_per_m2": -13.9, "asymmetry": 0.37, "Vzz_axis": "along c", "isotope": "121Sb", "quadrupole_coupling_size_MHz": 182, "highest_NQR_line_MHz": 53.2}}}, "structure": {"cell": {"a": 4.397, "b": 13.315, "c": 8.791}, "sites": [["Hf", "4k", 0, 0, 0.256], ["Hf", "8n", 0, 0.3341, 0.2495], ["In", "2b", 0.5, 0, 0], ["In", "4i", 0, 0.1659, 0], ["In", "4j", 0, 0.1734, 0.5], ["Sb", "2c", 0.5, 0, 0.5]], "relaxed_in": "r²SCAN", "starting_structure": "a calculated one from the Alexandria database"}, "ground_state": {"method": "r²SCAN", "program": "dft", "energy_above_hull_meV_per_atom": 84, "magnetic_order": "none"}, "notes_on_the_results": {"notes": ["By Löwdin's projections, Sb's p orbital along the axis of Vzz holds 1.23 electrons, and the two across it 1.08 each on average. These counts move charge from anions to cations, so they compare only between sites with like neighbours, and to about 0.03 electron. In our tests an imbalance of under 0.2 electron followed the gradient poorly.", "At Hf1, Hf2, In1, In2 and In3, a coarser mesh of k-points may change the gradient by up to a quarter, or by 0.04 × 10²¹ V/m² where it is small."]}, "run_times": {"this_property": ["r²SCAN single point with electric field gradients, 2 runs (12 atoms): 23 s (400 k-points) and 39 s (750 k-points) on 16 vCPUs (Intel Xeon).", "r²SCAN single point (12 atoms, 400 k-points): 37 s on 16 vCPUs (Intel Xeon).", "Together these used 26 vCPU-minutes."]}}